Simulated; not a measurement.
{"title": "GeH₄(g) + H* → GeH₃* + H₂(g), at a surface Si atom on H-covered Si(001)-2×1, with one Ge atom just under the site", "sort": "exchange with a surface group", "process": "epitaxy on Si from the vapour, or its doping, pretreatment or contamination", "equation": "GeH₄(g) + H* → GeH₃* + H₂(g)", "surface": "H-covered Si(001)-2×1, with one Ge atom just under the site: rows of dimers, eight to a cell. Each dangling bond bears H. The site is a surface Si atom. In the equation, * marks a group on the surface.", "molecules": ["germane"], "series": [{"series": "exchange with a surface group, as a guest atom changes (reaction: GeH₄(g) + H* → GeH₃* + H₂(g); crystal: Si; face: (001)-2×1; cover of the other sites: H; at a surface Si atom)", "what_changes": "a guest atom", "here": "with one Ge atom just under the site"}, {"series": "exchange with a surface group, as the reaction changes (crystal: Si; face: (001)-2×1; cover of the other sites: H; a guest atom: with one Ge atom just under the site; at a surface Si atom)", "what_changes": "the reaction", "here": "GeH₄(g) + H* → GeH₃* + H₂(g)"}], "method": {"slab": "The slab has 7 atomic layers, and was built at the bulk's r²SCAN+rVV10 lattice constants. Its lowest two layers are held, as is the underside's ending of H. The top's reconstruction and cover were chosen, and weren't tested against others. For this record DFT relaxed all but the 64 held atoms of the slab's 160 (GeSi₁₁₁H₄₈), in a periodic cell of 15.37 by 15.37 Å at 90° (2.36 nm²) that is 27.5 Å high.", "dft": "Plane-wave PAW DFT in our DFT code, with a cutoff of 510 eV (around which the plane waves fade out), the single k-point (0.25, 0.25), Gaussian smearing of 0.02 eV and a dipole correction. Each gas is one molecule in a box, at the same cutoff. Structures were converged on r²SCAN+rVV10's own forces, to 0.03 eV/Å unless a doubt says otherwise, by our optimiser, in which a learned potential only chooses the next point. Each energy is then a single point with a search for lower electronic states, magnetic ones included. The values in HSE06-D3(BJ), rev-vdW-DF2, RPBE and ωB97M-V are such single points on r²SCAN+rVV10's structures, and not those methods' own minima or saddles. RPBE has no dispersion term, so can put a state that dispersion binds, as it does a large adsorbed molecule, far too high.", "search": "Paths were searched with the potential PET-MAD (PET-MAD-S 1.6, learned from r²SCAN without spin), with D3(BJ) added. From 2 choices of reacting atoms it relaxed 144 poses with the bonds half made, tried to climb from 17 of them to saddles, and drove the bonds from 10 other starts, and found 14 paths, repeats included. The choices were of these sorts: the two bonds swap partners; the molecule's Ge atom gives one of its own H atoms to the leaving group, and takes the surface's. 6 of the lowest paths were then tried in DFT. The record gives one that runs downhill from the gas if there is one, and otherwise the lowest, preferring those without side reactions. Each saddle has a negative curvature in DFT, and was followed down on both sides. A lower path, or another reaction altogether, may exist. Any barrier between the gas and the path's start wasn't searched for in DFT.", "clusters": "A value “on a cluster” is the slab's in ωB97M-V, plus the named method's less ωB97M-V's on H14Ge2Si3, which is cut from each structure around the reacting atoms, with H on its 8 cut bonds. A gas is its own cluster. Those runs are our DFT code's, all-electron and scalar-relativistic, with the functionals in x2c-TZVPPall with added diffuse functions, and with no counterpoise correction. CCSD(T) is on restricted Hartree–Fock orbitals, with a frozen core and frozen natural orbitals, in x2c-TZVPPall, and MP2 adds the step to x2c-QZVPPall with diffuse functions, without extrapolating. Whatever the cluster leaves out, such as most of a molecule's binding by dispersion, stays the hybrid's. As a test of the cut, the change from r²SCAN+rVV10 to ωB97M-V in the barrier differs by 0.00 eV between cluster and slab, or 0% of that value.", "zero_point_terms": "They are harmonic, from the vibrations of 11 atoms at and around the reacting bonds, with all the others held. Each is for r²SCAN+rVV10's own states, and needn't suit a method whose value is between others.", "warnings": "The optimiser's points go through the program's interface for dynamics, which can warn of a trajectory's energy whenever the search jumps to an unrelated structure. A real change of electronic state at a given structure shows against its single point, and is then listed as a doubt."}, "known_errors": ["This sort of step hasn't been checked against measurements. Where 17 of our saddles' energies from the gas were set against experiments, mostly for small molecules on silicon and metals, r²SCAN+rVV10 was off by 0.38 eV on average (70% of their mean size), and too low in 16. On the same structures the error was 0.30 eV (55%) in rev-vdW-DF2, 0.28 eV (51%) in RPBE.", "In 94 random steps of this kind, a second search with two to four times the tries found a path more than 0.1 eV lower, or one with no barrier, in 6, where barriers averaged 1.0 eV. Six slower ones hadn't ended, and neither search can find a mechanism that wasn't among its routes.", "On our structures, mostly of non-metals, VASP's single points repeated 133 of r²SCAN+rVV10's barriers to 0.008 eV on average (1% of their mean size), and 159 reaction energies to 0.012 eV (1%). A finer k-mesh moved such values by under 0.01 eV on average (under 1%), and by 0.17 eV at most.", "Energies are electronic ones, extrapolated to no smearing, with no zero-point, thermal or entropy terms and no spin–orbit coupling. They hold for this slab and coverage, and the slab's size wasn't varied for this case."], "doubts": ["Some of these results are doubtful; see the notes after them."], "reacting_bonds": {"site_and_mechanism": "the molecule's Ge atom gives one of its own H atoms to the leaving group, and takes the surface's", "bonds_to_form": ["Ge161–Si11", "Ge161–H159", "H163–H162"], "bonds_to_break": ["Ge161–H162", "Ge161–H163", "Si11–H159"]}, "outcome": "Three saddles were found on the path.", "values": [{"quantity": "barrier", "definition": "The energy of saddle 1 less that of the path's start. It's the path's largest rise from a minimum to a later saddle.", "eV": {"r²SCAN+rVV10": 2.08, "CCSD(T) on a cluster": 2.24, "HSE06-D3(BJ)": 2.16, "rev-vdW-DF2": 1.94, "RPBE": 1.99, "ωB97M-V": 2.26}, "agreement": "The slab's 4 methods with dispersion span 0.32 eV, or 15% of r²SCAN+rVV10's value.", "zero_point_term_to_add_eV": {"r²SCAN+rVV10": -0.12}}, {"quantity": "saddle's energy from the gas", "definition": "The energy of saddle 1 less that of the reactants apart. It's negative where the saddle lies below the gas's level.", "eV": {"r²SCAN+rVV10": 1.89, "CCSD(T) on a cluster": 1.97, "HSE06-D3(BJ)": 1.86, "rev-vdW-DF2": 1.74, "RPBE": 2.16, "ωB97M-V": 1.99}, "agreement": "The slab's 4 methods with dispersion agree on the sign, and span 0.25 eV, or 13% of r²SCAN+rVV10's value. RPBE, without dispersion, has the same sign as r²SCAN+rVV10.", "zero_point_term_to_add_eV": {"r²SCAN+rVV10": -0.09}}, {"quantity": "reverse barrier", "definition": "The energy of saddle 1 less that of the path's end. It's the largest such rise on the way back from the path's end.", "eV": {"r²SCAN+rVV10": 2.22, "CCSD(T) on a cluster": 2.33, "HSE06-D3(BJ)": 2.33, "rev-vdW-DF2": 2.11, "RPBE": 2.12, "ωB97M-V": 2.32}, "agreement": "The slab's 4 methods with dispersion span 0.22 eV, or 10% of r²SCAN+rVV10's value.", "zero_point_term_to_add_eV": {"r²SCAN+rVV10": -0.05}}, {"quantity": "largest rise", "definition": "Each method's own largest rise from one state to a later one, between the reactants and the products, among the states that it calculated. In r²SCAN+rVV10 it's from the path's start to saddle 1.", "eV": {"r²SCAN+rVV10": 2.08, "CCSD(T) on a cluster": 2.24, "HSE06-D3(BJ)": 2.16, "rev-vdW-DF2": 1.94, "RPBE": 2.16, "ωB97M-V": 2.26}, "agreement": "The slab's 4 methods with dispersion span 0.32 eV, or 15% of r²SCAN+rVV10's value.", "zero_point_term_to_add_eV": {"r²SCAN+rVV10": -0.12}}, {"quantity": "adsorption energy", "definition": "The energy of the path's start less that of the reactants apart. It's negative where the gas binds, before it reacts. Only places near the reacting sites were searched.", "eV": {"r²SCAN+rVV10": -0.19, "CCSD(T) on a cluster": -0.26, "HSE06-D3(BJ)": -0.3, "rev-vdW-DF2": -0.19, "RPBE": 0.18, "ωB97M-V": -0.27}, "agreement": "The slab's 4 methods with dispersion agree on the sign, and span 0.11 eV, or 58% of r²SCAN+rVV10's value. RPBE, without dispersion, has the opposite sign to r²SCAN+rVV10.", "zero_point_term_to_add_eV": {"r²SCAN+rVV10": 0.03}}, {"quantity": "reaction energy", "definition": "The energy of the products apart less that of the reactants apart. It's negative where the step releases energy. The surface after was relaxed from this path's end, and may not be in its lowest form.", "eV": {"r²SCAN+rVV10": -0.3, "CCSD(T) on a cluster": -0.29, "HSE06-D3(BJ)": -0.41, "rev-vdW-DF2": -0.34, "RPBE": -0.1, "ωB97M-V": -0.25}, "agreement": "The slab's 4 methods with dispersion agree on the sign, and span 0.16 eV, or 53% of r²SCAN+rVV10's value. RPBE, without dispersion, has the same sign as r²SCAN+rVV10.", "zero_point_term_to_add_eV": {"r²SCAN+rVV10": -0.11}}, {"quantity": "reaction energy before anything leaves", "definition": "The energy of the path's end less that of the reactants apart.", "eV": {"r²SCAN+rVV10": -0.33, "CCSD(T) on a cluster": -0.36, "HSE06-D3(BJ)": -0.47, "rev-vdW-DF2": -0.37, "RPBE": 0.05, "ωB97M-V": -0.33}, "agreement": "The slab's 4 methods with dispersion agree on the sign, and span 0.14 eV, or 42% of r²SCAN+rVV10's value. RPBE, without dispersion, has the opposite sign to r²SCAN+rVV10.", "zero_point_term_to_add_eV": {"r²SCAN+rVV10": -0.03}}, {"quantity": "desorption energy of what leaves", "definition": "The energy of the products apart less that of the path's end. It includes the surface's relaxation afterwards, and no barrier to it was searched for.", "eV": {"r²SCAN+rVV10": 0.03, "CCSD(T) on a cluster": 0.07, "HSE06-D3(BJ)": 0.06, "rev-vdW-DF2": 0.02, "RPBE": -0.15, "ωB97M-V": 0.08}, "agreement": "The slab's 4 methods with dispersion agree on the sign, and span 0.06 eV.", "zero_point_term_to_add_eV": {"r²SCAN+rVV10": -0.07}}], "rate_constants": {"about": "log₁₀ of rates in s⁻¹ over one saddle at one site, by harmonic transition-state theory. Each takes its method's energies, and r²SCAN+rVV10's quantum vibrations of the atoms that the zero-point terms cover, with those under 50 cm⁻¹ raised to that. The spread is that of the methods with dispersion. It isn't the whole error, since tunnelling, other paths, anharmonic motion and the other atoms' entropy are left out. None is given where a barrier is too low for the theory, or from a molecule that the method binds by under 3kT. They haven't been checked against measurements, and aren't rates of growth or etching.", "tables": [{"of": "From the gas over saddle 1. It's for a free site and an ideal gas at 1 Torr, and holds while adsorbed molecules mostly desorb again. None is given where they would mostly fill the site.", "rates": [{"celsius": 400, "log10_per_second": {"r²SCAN+rVV10": -9.4, "CCSD(T) on a cluster": -10.0, "HSE06-D3(BJ)": -9.2, "rev-vdW-DF2": -8.3, "RPBE": -11.5, "ωB97M-V": -10.2}, "spread_in_decades": 1.9}, {"celsius": 600, "log10_per_second": {"r²SCAN+rVV10": -6.1, "CCSD(T) on a cluster": -6.5, "HSE06-D3(BJ)": -5.9, "rev-vdW-DF2": -5.2, "RPBE": -7.6, "ωB97M-V": -6.6}, "spread_in_decades": 1.4}, {"celsius": 800, "log10_per_second": {"r²SCAN+rVV10": -3.9, "CCSD(T) on a cluster": -4.3, "HSE06-D3(BJ)": -3.8, "rev-vdW-DF2": -3.2, "RPBE": -5.2, "ωB97M-V": -4.4}, "spread_in_decades": 1.2}, {"celsius": 1000, "log10_per_second": {"r²SCAN+rVV10": -2.4, "CCSD(T) on a cluster": -2.7, "HSE06-D3(BJ)": -2.3, "rev-vdW-DF2": -1.8, "RPBE": -3.5, "ωB97M-V": -2.8}, "spread_in_decades": 1.0}]}, {"of": "From the path's start over saddle 1. The molecule can desorb instead, so this doesn't rank gases by how readily they react.", "rates": [{"celsius": 400, "log10_per_second": {"r²SCAN+rVV10": null, "CCSD(T) on a cluster": -2.6, "HSE06-D3(BJ)": -2.1, "rev-vdW-DF2": null, "RPBE": null, "ωB97M-V": -2.8}}, {"celsius": 600, "log10_per_second": {"r²SCAN+rVV10": null, "CCSD(T) on a cluster": 1.1, "HSE06-D3(BJ)": 1.5, "rev-vdW-DF2": null, "RPBE": null, "ωB97M-V": 0.9}}]}]}, "notes": ["Where two minima follow each other on the path, the saddle between them wasn't located. They can differ in conformation or in bonding."], "states": {"about": "All of these are r²SCAN+rVV10's, unless a key names another method. An atom's number is its place in the cell, and a bonded neighbour is any atom within about 1.3 times the sum of the covalent radii, which at a saddle can be a mere contact. Energies count from the surface before the step, with any arriving gas far away. An imaginary wavenumber is from DFT's curvature along a direction that the optimiser's model gave, so its size is a lower limit. Stiff vibrations are the harmonic ones above 1300 cm⁻¹, of the atoms around the reacting bonds alone. Bader's charges are left out where their basins were doubtful, and on a slab with covalent bonds between like atoms, where their signs can mislead. Löwdin's are on another scale, and are too positive by the electrons that their orbitals miss, as their mean shows. A slab's gap and edges are those of the whole thin slab at its k-points, surface states and underside included, so they aren't the material's own. Those points omit Γ, so they can overstate even the slab's gap, and serve only to compare states. Where a molecule has no bound empty level, its LUMO is a state of its box. The dipole is the whole cell's, and is positive where its positive end is on top.", "in_order": [{"state": "the surface before the step", "is": "a minimum", "lengths_Å": {"Si11–H159": 1.49}, "stiff_vibrations_per_cm": [2155, 2162], "bonded_neighbours_Å": {"Si11": "H159 1.49, Si27 2.35, Si12 2.41, Ge23 2.39", "H159": "Si11 1.49"}, "loewdin_charges_e": {"Si11": 0.18, "H159": -0.04, "mean of all atoms": 0.04}, "gap_eV": {"r²SCAN+rVV10": 1.98, "HSE06-D3(BJ)": 2.44}, "band_edges_from_the_vacuum_eV": {"r²SCAN+rVV10": {"highest_filled": -5.37, "lowest_empty": -3.39}, "HSE06-D3(BJ)": {"highest_filled": -5.62, "lowest_empty": -3.18}}, "dipole_e_Å": 0.21}, {"state": "the arriving gas", "is": "a molecule of GeH₄", "lengths_Å": {"H163–H162": 2.48, "Ge161–H162": 1.52, "Ge161–H163": 1.52}, "stiff_vibrations_per_cm": [2165, 2175, 2176, 2176], "bonded_neighbours_Å": {"Ge161": "H162 1.52, H165 1.52, H164 1.52, H163 1.52", "H162": "Ge161 1.52", "H163": "Ge161 1.52"}, "loewdin_charges_e": {"Ge161": 0.39, "H162": -0.04, "H163": -0.04, "mean of all atoms": 0.04}, "homo_lumo_gap_eV": {"r²SCAN+rVV10": 8.5, "HSE06-D3(BJ)": 8.66}}, {"state": "the path's start", "is": "a minimum", "energy_eV": -0.19, "lengths_Å": {"Ge161–Si11": 4.19, "Ge161–H159": 3.03, "H163–H162": 2.48, "Ge161–H162": 1.52, "Ge161–H163": 1.52, "Si11–H159": 1.49}, "stiff_vibrations_per_cm": [2145, 2155, 2160, 2164, 2170, 2175], "bonded_neighbours_Å": {"Si11": "H159 1.49, Si27 2.35, Si12 2.40, Ge23 2.39", "H159": "Si11 1.49", "Ge161": "H162 1.52, H163 1.52, H165 1.52, H164 1.52", "H162": "Ge161 1.52", "H163": "Ge161 1.52"}, "loewdin_charges_e": {"Si11": 0.18, "H159": -0.06, "Ge161": 0.36, "H162": -0.04, "H163": -0.04, "mean of all atoms": 0.04}, "gap_eV": {"r²SCAN+rVV10": 1.98, "HSE06-D3(BJ)": 2.43}, "dipole_e_Å": 0.22}, {"state": "saddle 1", "is": "a saddle", "energy_eV": 1.89, "lengths_Å": {"Ge161–Si11": 4.47, "Ge161–H159": 3.41, "H163–H162": 1.26, "Ge161–H162": 1.7, "Ge161–H163": 1.56, "Si11–H159": 1.49}, "angles_deg": {"H162–Ge161–Si11": 68, "H163–Ge161–Si11": 112, "H159–Si11–Ge161": 37, "H162–Ge161–H159": 57, "H163–Ge161–H159": 102, "Si11–H159–Ge161": 127, "Ge161–H162–H163": 61, "Ge161–H163–H162": 73}, "imaginary_wavenumber_per_cm": 1148, "stiff_vibrations_per_cm": [1594, 2055, 2095, 2127, 2156, 2180], "bonded_neighbours_Å": {"Si11": "H159 1.49, Si27 2.35, Si12 2.40, Ge23 2.39", "H159": "Si11 1.49", "Ge161": "H165 1.53, H164 1.53, H163 1.56, H162 1.70", "H162": "Ge161 1.70", "H163": "Ge161 1.56"}, "loewdin_charges_e": {"Si11": 0.18, "H159": -0.04, "Ge161": 0.06, "H162": 0.08, "H163": 0.09, "mean of all atoms": 0.04}, "gap_eV": {"r²SCAN+rVV10": 1.98, "HSE06-D3(BJ)": 2.43}, "dipole_e_Å": 0.24}, {"state": "intermediate 1", "is": "a minimum", "energy_eV": 0.94, "lengths_Å": {"Ge161–Si11": 4.92, "Ge161–H159": 4.31, "H163–H162": 0.74, "Ge161–H162": 4.6, "Ge161–H163": 4.79, "Si11–H159": 1.49}, "other_bonds_since_the_reactants": "H151–Ge161 formed"}, {"state": "saddle 2", "is": "a saddle", "energy_eV": 1.34, "lengths_Å": {"Ge161–Si11": 4.25, "Ge161–H159": 3.18, "H163–H162": 0.79, "Ge161–H162": 2.02, "Ge161–H163": 1.94, "Si11–H159": 1.49}, "angles_deg": {"H162–Ge161–Si11": 114, "H163–Ge161–Si11": 136, "H159–Si11–Ge161": 36, "H162–Ge161–H159": 111, "H163–Ge161–H159": 134, "Si11–H159–Ge161": 127, "Ge161–H162–H163": 73, "Ge161–H163–H162": 85}, "imaginary_wavenumber_per_cm": 32, "stiff_vibrations_per_cm": [1889, 1915, 2151, 2158, 3695], "bonded_neighbours_Å": {"Si11": "H159 1.49, Si27 2.35, Si12 2.40, Ge23 2.39", "H159": "Si11 1.49", "Ge161": "H165 1.58, H164 1.59, H163 1.94", "H162": "H163 0.79", "H163": "H162 0.79, Ge161 1.94"}, "loewdin_charges_e": {"Si11": 0.18, "H159": -0.05, "Ge161": 0.1, "H162": 0.14, "H163": 0.1, "mean of all atoms": 0.04}, "gap_eV": {"r²SCAN+rVV10": 1.98, "HSE06-D3(BJ)": 2.43}, "dipole_e_Å": 0.24}, {"state": "intermediate 2", "is": "a minimum", "energy_eV": 0.93, "lengths_Å": {"Ge161–Si11": 3.01, "Ge161–H159": 1.85, "H163–H162": 0.74, "Ge161–H162": 4.97, "Ge161–H163": 4.64, "Si11–H159": 1.59}}, {"state": "intermediate 3", "is": "a minimum", "energy_eV": 1.03, "lengths_Å": {"Ge161–Si11": 2.7, "Ge161–H159": 1.66, "H163–H162": 0.74, "Ge161–H162": 3.26, "Ge161–H163": 3.16, "Si11–H159": 1.73}}, {"state": "saddle 3", "is": "a saddle", "energy_eV": 1.1, "lengths_Å": {"Ge161–Si11": 2.62, "Ge161–H159": 1.55, "H163–H162": 0.74, "Ge161–H162": 3.47, "Ge161–H163": 3.3, "Si11–H159": 2.38}, "angles_deg": {"H162–Ge161–Si11": 105, "H163–Ge161–Si11": 103, "H159–Si11–Ge161": 36, "H162–Ge161–H159": 167, "H163–Ge161–H159": 165, "Si11–H159–Ge161": 81, "Ge161–H162–H163": 70, "Ge161–H163–H162": 97}, "imaginary_wavenumber_per_cm": 464, "stiff_vibrations_per_cm": [2019, 2049, 2054, 2149, 4407], "bonded_neighbours_Å": {"Si11": "Si27 2.35, Si12 2.41, Ge23 2.40, Ge161 2.62", "H159": "Ge161 1.55", "Ge161": "H164 1.55, H165 1.55, H159 1.55, Si11 2.62", "H162": "H163 0.74", "H163": "H162 0.74"}, "loewdin_charges_e": {"Si11": 0.21, "H159": -0.02, "Ge161": 0.08, "H162": 0.04, "H163": 0.03, "mean of all atoms": 0.04}, "gap_eV": {"r²SCAN+rVV10": 1.98, "HSE06-D3(BJ)": 2.43}, "dipole_e_Å": 0.22}, {"state": "the path's end", "is": "a minimum", "energy_eV": -0.33, "lengths_Å": {"Ge161–Si11": 2.37, "Ge161–H159": 1.53, "H163–H162": 0.74, "Ge161–H162": 3.29, "Ge161–H163": 3.16, "Si11–H159": 3.19}, "stiff_vibrations_per_cm": [2116, 2129, 2135, 2151, 4381], "bonded_neighbours_Å": {"Si11": "Si27 2.35, Si12 2.40, Ge161 2.37, Ge23 2.40", "H159": "Ge161 1.53", "Ge161": "H164 1.53, H165 1.53, H159 1.53, Si11 2.37", "H162": "H163 0.74", "H163": "H162 0.74"}, "loewdin_charges_e": {"Si11": 0.07, "H159": -0.03, "Ge161": 0.25, "H162": 0.03, "H163": 0.03, "mean of all atoms": 0.04}, "gap_eV": {"r²SCAN+rVV10": 1.98, "HSE06-D3(BJ)": 2.43}, "dipole_e_Å": 0.2}, {"state": "the surface after the step", "is": "a minimum", "lengths_Å": {"Ge161–Si11": 2.37, "Ge161–H159": 1.53, "Si11–H159": 3.24}, "stiff_vibrations_per_cm": [2117, 2130, 2133, 2152], "bonded_neighbours_Å": {"Si11": "Si27 2.35, Si12 2.41, Ge161 2.37, Ge23 2.40", "H159": "Ge161 1.53", "Ge161": "H164 1.53, H159 1.53, H165 1.53, Si11 2.37"}, "loewdin_charges_e": {"Si11": 0.07, "H159": -0.03, "Ge161": 0.25, "mean of all atoms": 0.04}, "gap_eV": {"r²SCAN+rVV10": 1.98, "HSE06-D3(BJ)": 2.43}, "band_edges_from_the_vacuum_eV": {"r²SCAN+rVV10": {"highest_filled": -5.37, "lowest_empty": -3.39}, "HSE06-D3(BJ)": {"highest_filled": -5.63, "lowest_empty": -3.19}}, "dipole_e_Å": 0.2}, {"state": "the leaving gas", "is": "a molecule of H₂", "lengths_Å": {"H163–H162": 0.74}, "stiff_vibrations_per_cm": [4430], "bonded_neighbours_Å": {"H162": "H163 0.74", "H163": "H162 0.74"}, "loewdin_charges_e": {"H162": 0.04, "H163": 0.04, "mean of all atoms": 0.04}, "homo_lumo_gap_eV": {"r²SCAN+rVV10": 10.91, "HSE06-D3(BJ)": 11.49}}]}, "structures": {"about": "Positions in Å of the reacting groups and the atoms that hold them, with the vacuum along +z. The slab is periodic in its plane, so two bonded atoms may be printed a cell apart. The minima and saddles are r²SCAN+rVV10's.", "the path's start": "Si11 8.44 7.72 15.01; Si12 10.84 7.69 14.98; Ge23 7.78 5.77 13.81; Si27 7.80 9.62 13.77; H159 7.94 7.75 16.42; Ge161 5.77 6.20 17.87; H162 5.76 7.71 18.07; H163 4.53 5.59 18.50; H164 5.78 5.89 16.38; H165 7.02 5.61 18.51", "saddle 1": "Si11 8.44 7.73 15.02; Si12 10.84 7.70 14.99; Ge23 7.78 5.77 13.81; Si27 7.80 9.62 13.77; H159 7.93 7.76 16.42; Ge161 5.79 5.55 17.89; H162 5.62 7.24 18.03; H163 4.75 6.50 18.56; H164 5.79 5.88 16.39; H165 7.16 5.85 18.49", "saddle 2": "Si11 8.44 7.72 15.02; Si12 10.84 7.69 14.99; Ge23 7.78 5.76 13.80; Si27 7.80 9.61 13.78; H159 7.92 7.71 16.42; Ge161 6.07 5.53 17.79; H162 4.16 6.18 17.94; H163 4.20 5.49 18.31; H164 5.62 5.73 16.28; H165 6.09 7.08 18.06", "saddle 3": "Si11 8.42 7.73 15.04; Si12 10.83 7.69 14.98; Ge23 7.77 5.77 13.81; Si27 7.80 9.61 13.77; H159 8.53 8.97 17.06; Ge161 7.57 7.84 17.51; H162 5.23 5.28 17.78; H163 5.92 5.00 17.85; H164 8.34 6.53 17.20; H165 6.42 7.87 16.48", "the path's end": "Si11 8.43 7.73 15.03; Si12 10.83 7.69 14.98; Ge23 7.78 5.77 13.81; Si27 7.81 9.62 13.76; H159 8.59 9.05 17.94; Ge161 7.75 7.94 17.29; H162 5.39 5.77 16.59; H163 6.02 5.37 16.66; H164 7.99 6.65 18.07; H165 6.28 8.32 17.41"}, "notes_on_the_results": {"doubts": ["Another proposed path, which might be lower, came to nothing in DFT. A fragment took another site first."]}, "run_times": ["relaxations with the learned potential PET-MAD and D3(BJ) (160 atoms): 23 s on 8 vCPUs (AMD EPYC).", "search for the step's paths with the learned potential PET-MAD and D3(BJ) (165 atoms): 5,658 s on 16 vCPUs (AMD EPYC).", "r²SCAN+rVV10 relaxation in our DFT code, with the learned potential PET-MAD choosing the steps, 5 runs (160 to 165 atoms): 71 to 133 s each on 16 vCPUs (AMD EPYC).", "r²SCAN+rVV10 single point in our DFT code, with a search for lower electronic states, 13 runs (160 to 165 atoms): 116 to 208 s each on 16 vCPUs (AMD EPYC).", "r²SCAN+rVV10 relaxation of a molecule in our DFT code, with the learned potential PET-MAD choosing the steps, 2 runs (2 to 5 atoms): 18 to 27 s each on 8 vCPUs (AMD EPYC).", "r²SCAN+rVV10 single point of a molecule in our DFT code, with a search for lower electronic states, 2 runs (2 to 5 atoms): 19 to 30 s each on 8 vCPUs (AMD EPYC).", "r²SCAN+rVV10 search for saddles and their ends in our DFT code, with the learned potential PET-MAD choosing the steps (165 atoms): 6,821 s on 16 vCPUs (AMD EPYC).", "rev-vdW-DF2 single point of a molecule in our DFT code, with a search for lower electronic states, 2 runs (2 to 5 atoms): 11 to 14 s each on 8 vCPUs (AMD EPYC).", "RPBE single point of a molecule in our DFT code, with a search for lower electronic states, 2 runs (2 to 5 atoms): 6 to 8 s each on 8 vCPUs (AMD EPYC).", "HSE06-D3(BJ) single point of a molecule in our DFT code, with a search for lower electronic states, 2 runs (2 to 5 atoms): 15 to 16 s each on 8 vCPUs (AMD EPYC).", "ωB97M-V single point of a molecule in our DFT code, with a search for lower electronic states, 2 runs (2 to 5 atoms): 36 to 57 s each on 8 vCPUs (AMD EPYC).", "rev-vdW-DF2 single point in our DFT code, with a search for lower electronic states (160 atoms): 84 s on 16 vCPUs (AMD EPYC).", "RPBE single point in our DFT code, with a search for lower electronic states (160 atoms): 55 s on 16 vCPUs (AMD EPYC).", "HSE06-D3(BJ) single point in our DFT code, with a search for lower electronic states (160 atoms): 19 s on one H200.", "ωB97M-V single point in our DFT code, with a search for lower electronic states (160 atoms): 69 s on one H200.", "rev-vdW-DF2 single points on 6 structures in our DFT code, with a search for lower electronic states (165 atoms): 496 s on 16 vCPUs (AMD EPYC).", "RPBE single points on 6 structures in our DFT code, with a search for lower electronic states (165 atoms): 418 s on 16 vCPUs (AMD EPYC).", "HSE06-D3(BJ) single points on 6 structures in our DFT code, with a search for lower electronic states (165 atoms): 119 s on one H200.", "ωB97M-V single points on 6 structures in our DFT code, with a search for lower electronic states (165 atoms): 442 s on one H200.", "r²SCAN+rVV10 force constants by finite differences in our DFT code, 7 runs (160 to 165 atoms): 489 to 1,281 s each on 16 vCPUs (AMD EPYC).", "r²SCAN+rVV10 force constants by finite differences in our DFT code, 2 runs (2 to 5 atoms): 22 to 53 s each on 8 vCPUs (AMD EPYC).", "single points of a molecule or a capped cluster in HSE06-D3(BJ), ωB97M-V, r²SCAN+rVV10, in a triple-zeta basis, in our DFT code, 9 runs (2 to 19 atoms): 4 to 21 s each on 8 vCPUs (AMD EPYC, Intel Xeon).", "CCSD(T) of a molecule or a capped cluster in a triple-zeta basis, with MP2 in a quadruple-zeta one, in our DFT code, 3 runs (2 to 14 atoms): 5 to 48 s each on 8 vCPUs (AMD EPYC, Intel Xeon).", "CCSD(T) of a molecule or a capped cluster in a triple-zeta basis, with MP2 in a quadruple-zeta one, in our DFT code, 6 runs (17 to 19 atoms): 65 to 103 s each on 16 vCPUs (AMD EPYC, Intel Xeon)."]}